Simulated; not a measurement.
{"formula": "CsBa2PuO6", "space_group": "P2_1/c", "property": "magnetic ground state among collinear orders", "method": {"name": "r²SCAN", "program": "dft", "known_error": "On compounds of Ce, Yb and the actinides in our tests, it told rightly whether a magnet has a net moment or is an antiferromagnet in 29 of 41, and gave moments to 30 of 43 that have no magnetic order."}, "notes": ["The moments are spins alone, and a site's is that within a sphere whose radius is about 0.4 of its atom's shortest bond.", "A label such as O1 counts that element's sites, in the structure's order.", "The values with spin–orbit coupling rest on a further run, with no atom moved and the spins started along c. All the others leave it out. A small change in an actinide's spin doesn't show that the coupling matters little.", "A partly filled 5f shell has several states in r²SCAN, and a calculation can end in one that is up to 0.1 eV per atom above the lowest, with another gap and another ranking of the magnetic orders.", "The moments on plutonium are the spins alone, without the orbital moment, which opposes the spin and is usually as large or larger. The real moments on plutonium, and their order, may be quite different, or they may vanish.", "r²SCAN puts the filled 5f levels of plutonium too high and the empty ones too low, so the real gap may be much wider than r²SCAN's, as it was by 1.5 to 2 eV in our tests of three dioxides.", "With spin–orbit coupling a gap in r²SCAN is usually too narrow, so it needn't be nearer the real one than the gap without."], "caution": "Some of these results are doubtful; see the notes after them.", "values": {"magnetic_order": "ferromagnetic", "kind_of_order_is_decided_in_this_method": false, "net_moment_μB_per_formula_unit": 1.0, "magnetisation_T": 0.059, "site_moments_μB": {"Pu": 1.17, "O1": -0.06, "O2": -0.07, "O3": -0.07}, "with_spin_orbit": {"sizes_of_spin_moments_μB": {"Pu": 1.08}, "net_spin_moment_μB_per_formula_unit": 0.97}, "without_it_on_the_same_k_points": {"sizes_of_spin_moments_μB": {"Pu": 1.17}, "net_spin_moment_μB_per_formula_unit": 1.0}, "list_of_orders": [{"order": "spins opposed in none of the Pu–Pu pairs at 6.28 Å, half at 6.48 Å and all at 6.84 Å", "energy_meV_per_magnetic_atom": -0.2}, {"order": "spins opposed in all of the Pu–Pu pairs at 6.28 Å, none at 6.48 Å and none at 6.84 Å", "energy_meV_per_magnetic_atom": -0.1}, {"order": "spins opposed in all of the Pu–Pu pairs at 6.28 Å, half at 6.48 Å and none at 6.84 Å", "energy_meV_per_magnetic_atom": 0.0}, {"order": "spins opposed in all of the Pu–Pu pairs at 6.28 Å, all at 6.48 Å and none at 6.84 Å", "energy_meV_per_magnetic_atom": 0.0}, {"order": "parallel spins", "energy_meV_per_magnetic_atom": 0}]}, "structure": {"cell": {"a": 6.283, "b": 6.84, "c": 10.998, "beta": 123.88}, "sites": [["Cs", "2a", 0, 0, 0], ["Ba", "4e", 0.2219, 0.0248, 0.7299], ["Pu", "2d", 0.5, 0, 0.5], ["O", "4e", 0.2132, 0.1472, 0.4842], ["O", "4e", 0.2381, 0.7074, 0.8739], ["O", "4e", 0.4449, 0.1296, 0.3203]], "relaxed_in": "r²SCAN", "starting_structure": "a calculated one from the Alexandria database"}, "ground_state": {"method": "r²SCAN", "program": "dft", "energy_above_hull_meV_per_atom": 0}, "notes_on_the_results": {"notes": ["By their coarse meshes of k-points, the list's energies can be several meV off.", "The lowest orders that were compared lie within 1 meV per magnetic atom of each other, so in this method the crystal would order only below about 10 K, if at all, unless other pairs of spins couple more strongly.", "The magnetic order is undecided, since the lowest states are too close to rank with confidence. One of them has opposed spins and no net moment, and the values are for another.", "No state is clearly lower than this one, of those found from nine collinear starts. The list's distances and energies, per Pu, are from rougher runs with fewer k-points, on the structure relaxed from parallel spins. With the full k-points, and relaxed only where that promised a gain, the best other state lies 0.2 meV per Pu lower. That is so slight that parallel spins are shown by convention. The gap depends on the order: in r²SCAN and on the same k-points, another state, with opposed spins and no net moment, has a gap that is 0.07 eV wider. The list leaves out further states, from 0.0 up."]}}